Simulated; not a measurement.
{"formula": "Mn2Fe5Al", "space_group": "I4/mmm", "property": "plasma frequency and Fermi velocity", "method": {"name": "r²SCAN", "program": "The DFT code and BoltzTraP2 26.3.1", "known_error": "In our tests on 28 metals, its plasma frequencies missed the measured ones by 13% in the median and were mostly too high, most of all in the magnets Fe and FeSn, at 1.7 and 2.6 times the measured."}, "notes": ["BoltzTraP2 interpolated the bands from 180 irreducible k-points. The sums over the Fermi surface are at 300 K, without spin–orbit coupling. The plasma frequency is Drude's, unscreened. All electrons are taken to have one mean free path λ, which isn't calculated. Correlations that make electrons heavier are left out.", "These are the figures of the magnetic order that is given, and can change much with that order.", "The remaining notes are on the crystal's structure and ground state.", "r²SCAN puts the magnetic metals Cr, Fe and Co too low in energy beside many of their compounds, so one that has been made can seem unstable, most of all where that element is among its competing phases.", "A non-collinear magnetic order, of which none was calculated, may be lower.", "r²SCAN can give a metal moments that are too large, or that the real one lacks, and can choose the wrong order."], "caution": "The crystal's structure or ground state is in some doubt; see the notes after the results.", "structure": {"cell": {"a": 3.556, "c": 15.736}, "sites": [["Mn", "4e", 0, 0, 0.2473], ["Fe", "2a", 0, 0, 0], ["Fe", "8g", 0, 0.5, 0.1225], ["Al", "2b", 0, 0, 0.5]], "relaxed_in": "r²SCAN", "starting_structure": "a calculated one from the Alexandria database"}, "values": {"plasma_frequency_eV": 2.94, "rms_fermi_velocity_1e5_m_per_s": 3.24, "resistivity_times_mean_free_path_1e-16_ohm_m2": 21.3, "lowest_plasma_frequency_eV": 2.18, "highest_plasma_frequency_eV": 3.26, "resistivity_times_mean_free_path_along_best_axis_1e-16_ohm_m2": 17.5, "resistivity_times_mean_free_path_along_worst_axis_1e-16_ohm_m2": 37.9, "spin_polarisation_of_current_percent": 29}, "ground_state": {"method": "r²SCAN", "program": "dft", "energy_above_hull_meV_per_atom": 59, "magnetic_order": "ferrimagnetic"}, "notes_on_the_results": {"notes": ["The plasma frequency is 3.26 eV in the ab plane and 2.18 along c, with a root mean square of 2.94.", "The resistivity times λ is 17.5 × 10⁻¹⁶ Ω m² in the ab plane and 37.9 along c, with a harmonic mean of 21.3.", "The mean plasma frequency is 2.36 eV for the majority spin and 1.76 eV for the minority spin, which add in squares. In these sums the two spins have 0.11 and 0.28 states per eV and atom, with root-mean-square velocities of 4.87 and 2.29 × 10⁵ m/s. With one relaxation time, the current's spin polarisation is 29%, in favour of the majority spin.", "The remaining notes are on the crystal's structure and ground state.", "The crystal's relaxation moved far from the starting structure.", "In its magnetic order, a distortion shifts atoms by up to 0.05 Å, which is averaged out in the structure that is given."]}, "run_times": {"this_property": ["r²SCAN single point with band energies, 3 runs (8 atoms, 864 k-points, spin-polarised): from 17 s (bands at 87 k-points) to 25 s (bands at 320 k-points) on 16 vCPUs (AMD EPYC), summing to 63 s.", "BoltzTraP2, band interpolation and Boltzmann transport, 2 runs (8 atoms, 11 bands): 9 s (87 irreducible k-points) and 9 s (180 irreducible k-points) on 4 vCPUs (AMD EPYC).", "Together these used 18 vCPU-minutes."]}}